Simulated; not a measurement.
{"reaction": "[Hg(C₂H₃N₃)(H₂O)₅]²⁺ ⇌ [Hg(C₂H₃N₃)(OH)(H₂O)₂]⁺ + 2 H₂O + H⁺", "what": "Loss of a proton from Hg(II) with 1 × 1,2,4-triazole, at a net charge of +2", "ligand": {"name": "1,2,4-triazole", "as_a_neutral_molecule": "C₂H₃N₃", "SMILES_without_its_movable_protons,_and_with_its_donors_numbered": "c1[n:3]c[n-:1][n:2]1"}, "about": "An equilibrium in water at 25 °C and infinite dilution, of the sort that decides what wet etches, cleans and polishes dissolve and keep in solution. A complex here has one central atom, and is given in its lowest form found, with whatever number of bound waters that has. Ions and ligands are crossed to fill series, so many of these species would really precipitate, polymerise or react further, or form too slowly to be seen, and none of that is considered.", "series": ["Loss of a proton from M(II) with 1 × 1,2,4-triazole, at a net charge of +2", "Loss of a proton from Hg(II) with 1 × L, at a net charge of +2", "Loss of a proton from Hg(II) with n × 1,2,4-triazole, at a net charge of +2", "Loss of a proton from Hg(II) with 1 × 1,2,4-triazole, at a net charge of q"], "method": {"solvent": "There are two models of the water, both inside a continuum. The fuller one gives each solute 12 explicit outer waters, beyond any that are bound to its centre. The other has no outer waters. The continuum has no hydrogen bonds, and hydrates small or highly charged ions too weakly, so without outer waters a reaction that neutralises charge is often too favourable by many powers of ten.", "structures": "The learned potential OrbMol-v2, with a cheap continuum and corrections from DFT, searched the number of bound waters, the donors, the protons' places, the shape and the conformation. The lowest forms were then relaxed in B3LYP-D4 by PySCF, in C-PCM water with SMD's radii, with def2-SVP on H to F, def2-TZVP on heavier atoms (less the main groups' f functions), and diffuse functions on N, chalcogens and halogens. They were ranked by their free energy in ωB97M-V, the main method, less 8 kJ/mol for each bound water, which is our estimate of its gain from outer waters. The lowest was given outer waters, as were any close second and any likely form with one or two more bound waters, which may last only among outer ones. The lowest of those was then taken, by that method and the potential's vibrations, or by DFT's own where those were in doubt. It's used in every method. The model with no outer waters uses the form from which that cluster was begun, which needn't be its own lowest. Except under its clusters, a species is described below as it is with no outer waters.", "outer_waters": "The learned potential searched about 250 arrangements of the outer waters on that form, and B3LYP-D4 relaxed the whole of the likeliest cluster in which the solute keeps its protons and ligands. Its vibrations are from one-sided differences of DFT's forces, less the potential's estimate of their anharmonic error. A solute X has the chemical potential of X(H₂O)₁₂, less that of (H₂O)₁₂ at a twelfth of the liquid's concentration. One minimum so stands for the liquid's many arrangements. Bound waters may come off as it relaxes, which leaves more than 12 outer ones, and those further ones are subtracted at water's own chemical potential. The solute's conformation isn't searched again among the waters, so it may keep an inner hydrogen bond that they would really open. A free ligand, or an ion with only water's ligands, usually has the mean of two or three independent searches. Any CCSD(T) value with outer waters is ωB97M-V's, plus what CCSD(T) changes in the reaction without them, in which each proton is for this counted as H₃O⁺ less H₂O. There is none if a species has another form among the waters.", "free_energies": "All methods share the terms for nuclear motion: a rigid rotor with B3LYP-D4's unscaled harmonic vibrations, from differences of its forces, with Grimme's free-rotor entropy for modes under about 100 cm⁻¹. Small imaginary wavenumbers, which waters' nearly free turns often give, count as real. The terms include the spin's multiplicity and the symmetry number, which for a complex and its clusters is that of its donors on the nearest ideal polyhedron, halved if it's chiral and its ligand isn't. A linear complex has the whole molecule's, if that is larger. Other forms, conformers and orbital degeneracy aren't counted. Solutes are at 1 mol/L, and water is the pure liquid.", "energies": "Final energies are single points by PySCF, in the def2-TZVPD basis with density fitting, in SMD's continuum of water at 25 °C, with SMD18's radii for Br and I and at least 2 Å for each metal. Elements past Kr have def2's scalar-relativistic core potentials, and there is no other relativity, no spin–orbit coupling and no counterpoise correction. The second continuum is C-PCM, with 1.2 times the van der Waals radii (1.32 Å for H, and at least 2.4 Å for metals) and no surface tensions. The values in a vacuum are on the same structures. There most ions with two or more negative charges don't bind their last electrons, which only the basis holds in. CCSD(T) is a composite estimate of its basis limit in a vacuum, with ωB97M-V's solvation energy added: Hartree–Fock in quadruple zeta, MP2's correlation extrapolated from triple and quadruple zeta (both by PySCF), and Psi4's DLPNO-CCSD(T) less its local MP2 in triple zeta, with its normal cut-offs, but for a tight one on pairs and looser ones on triples. The bases are jun-cc-pV(n+d)Z for H, B to F and Al to Cl, cc-pwCVnZ for the d block, and aug-cc-pwCVnZ less its highest diffuse shell for the heavier p block, with core potentials from Cu on. The d block's outer cores and the heavier p block's d shells are correlated, and other cores are frozen. On 14 small reactions of ours, the local approximation was 0.014 eV (0.6% of their mean size) from canonical CCSD(T) on average, and at most 0.04 eV (3%), and bound every complex a little too weakly.", "water": "With outer waters, a water molecule's chemical potential is the step from (H₂O)₁₂ to (H₂O)₁₃, by the means of about 16 searches of each. Without them, it's that of one molecule in the continuum, at 55.34 mol/L.", "protons": "With outer waters, the proton's chemical potential is calculated, as the step from (H₂O)₁₂ to H⁺(H₂O)₁₂. Without them it isn't calculated: its hydration free energy is −1112.5 kJ/mol, which Tissandier and colleagues derived from measurements (as given by Kelly, Cramer and Truhlar, J. Phys. Chem. B 111, 408).", "properties": "Charges, spins and Wiberg's bond orders are of ωB97M-V's orbitals in SMD, in intrinsic atomic orbitals that are built on the free atoms' Hartree–Fock orbitals. The frontier levels are that calculation's too, where the lowest empty one is often a diffuse state, and the dipole is about the centre of mass.", "tests": "Of 464 species that were searched again with twice the starts, 13 came out over 14 kJ/mol lower with outer waters, which is 2.5 powers of ten in a constant, and 13 as much higher. The largest fall was 25 kJ/mol. Of 925 searches of outer waters on ions that had several, 1 ended over 25 kJ/mol above their middle one, or the lower of two. Such a stray is left out, but wouldn't be noticed in a complex with a ligand, which nearly always has only one. In 189 reactions with no outer waters, ωB97M-V/def2-QZVPPD was 2.9 kJ/mol from the main method on average (4.2% of their free energies' mean size). In 189 reactions with no outer waters, ωB97M-V by Psi4 was 0.9 kJ/mol from the main method on average (1.3% of their free energies' mean size).", "runs": "The runs below include those on rival forms, whose warnings needn't apply to the forms that are used."}, "results": [{"model": "with 12 outer waters", "equation": "[Hg(C₂H₃N₃)(H₂O)₅]²⁺ ⇌ [Hg(C₂H₃N₃)(OH)(H₂O)₂]⁺ + 2 H₂O + H⁺", "known_error": "Against 183 pKa values of complexes and oxoacids that were measured, or follow from measured constants, ωB97M-V's values with 12 outer waters were 1.6 powers of ten off on average (26% of their mean size), with a mean error of −0.3. The other methods' average misses were: PBE0-D3(BJ) 2.2, r²SCAN-D4 2.6, CCSD(T) 2.1 (on 81). Between like-charged cases that differ only in the ion or the ligand, the 1548 changes were off by 55% of their measured mean size, and 90% of the 1221 of a power of ten or more had the right sign. Within one oxidation state, the 563 changes were off by 80% of their measured mean size, and 85% of the 362 of a power of ten or more had the right sign. The check of ωB97M-V, whose marks were 2 powers of ten, 50% and 85%, was missed. For the 27 with this case's charges, the mean error was −0.4, with a standard deviation of 1.6. For the 3 with this ion, the mean error was +0.3. Too few have this ligand to give an error for those.", "scatter": "Independent searches of one solute's outer waters scatter by about 6 kJ/mol, which here is a standard deviation of about 1.4 in the value.", "pKa": {"ωB97M-V": 3.7, "PBE0-D3(BJ)": 0.0, "r²SCAN-D4": 0.5}, "agreement": "The 3 methods agree in sign, and span 3.7, or 100% of ωB97M-V's value. They share the structures and the model of the water, whose errors aren't in that spread."}, {"model": "with no outer waters", "equation": "[Hg(C₂H₃N₃)(H₂O)₅]²⁺ ⇌ [Hg(C₂H₃N₃)(OH)(H₂O)]⁺ + 3 H₂O + H⁺", "known_error": "Against 184 pKa values of complexes and oxoacids that were measured, or follow from measured constants, ωB97M-V's values with no outer waters were 3.7 powers of ten off on average (61% of their mean size), with a mean error of −1.6. The other methods' average misses were: PBE0-D3(BJ) 3.7, r²SCAN-D4 3.6, LC-ωPBE-D3(BJ) 3.8, CCSD(T) 4.3 (on 98). Between like-charged cases that differ only in the ion or the ligand, the 1583 changes were off by 91% of their measured mean size, and 87% of the 1256 of a power of ten or more had the right sign. Within one oxidation state, the 564 changes were off by 118% of their measured mean size, and 85% of the 363 of a power of ten or more had the right sign. The check of ωB97M-V, whose marks were 2 powers of ten, 50% and 85%, was missed. For the 27 with this case's charges, the mean error was −3.1, with a standard deviation of 2.6. For the 3 with this ion, the mean error was −1.8. Too few have this ligand to give an error for those.", "pKa": {"ωB97M-V": -5.5, "PBE0-D3(BJ)": -5.7, "r²SCAN-D4": -5.0, "LC-ωPBE-D3(BJ)": -5.7, "CCSD(T)": -9.0}, "agreement": "The 5 methods agree in sign, and span 4.0, or 73% of ωB97M-V's value. They share the structures and the model of the water, whose errors aren't in that spread.", "in_another_continuum": {"ωB97M-V in C-PCM": -4.0}}], "free_energy's_parts_kJ_per_mol": {"ωB97M-V energy in a vacuum": 805.0, "ωB97M-V SMD solvation": 404.2, "the protons' cited hydration": -1112.5, "B3LYP-D4 nuclear motion, with spin and symmetry": -128.1, "total with no outer waters": -31.4, "ωB97M-V change to the model with outer waters": 52.5, "total with 12 outer waters": 21.1}, "species": [{"species": "[Hg(C₂H₃N₃)(H₂O)₅]²⁺", "spin": "singlet", "coordination_number": 6, "shape": "octahedral", "opposite_each_other": ["H₂O and H₂O", "H₂O and H₂O", "H₂O and ring N (like atom 1) of C₂H₃N₃"], "bonds_to_the_centre": [{"donor": "ring N (like atom 1) of C₂H₃N₃", "B3LYP-D4_lengths_Å": [2.183], "ωB97M-V_bond_orders": [0.3]}, {"donor": "H₂O", "B3LYP-D4_lengths_Å": [2.29, 2.49, 2.529, 2.535, 2.622], "ωB97M-V_bond_orders": [0.17, 0.08, 0.07, 0.07, 0.06]}], "ωB97M-V_charges_e": {"Hg": 1.49, "C₂H₃N₃": 0.25, "H₂O, on average": 0.05}, "the_ligands'_movable_protons_are_on": {"ring N (like atom 3)": 1}, "most_positive_proton": {"on": "O", "ωB97M-V_charge_e": 0.44, "B3LYP-D4_bond_length_Å": 0.973}, "ωB97M-V_levels_eV": {"highest filled": -10.882, "lowest empty": -0.084}, "ωB97M-V_dipole_D": 8.59, "ωB97M-V_SMD_solvation_energy_kJ_per_mol": -817.4, "CCSD_T1_diagnostic": 0.0128, "B3LYP-D4_zero_point_energy_kJ_per_mol": 474.7, "symmetry_number": 4, "searched": {"relaxations by the learned potential": 176, "constitutions ranked by DFT": 26, "forms that DFT began to relax": 9}, "other_forms": [{"form": "[Hg(C₂H₃N₃)(H₂O)₄]²⁺", "spin": "singlet", "shape": "trigonal bipyramidal", "donors": {"ring N (like atom 1) of C₂H₃N₃": 1, "H₂O": 4}, "the_ligands'_movable_protons_are_on": {"ring N (like atom 3)": 1}, "free_energy_above_it_with_no_outer_waters_kJ_per_mol": {"ωB97M-V": -1.3, "PBE0-D3(BJ)": -2.8, "r²SCAN-D4": 1.8, "LC-ωPBE-D3(BJ)": -5.4}}, {"form": "[Hg(C₂H₃N₃)(H₂O)₃]²⁺", "spin": "singlet", "shape": "tetrahedral", "donors": {"ring N (like atom 3) of C₂H₃N₃": 1, "H₂O": 3}, "the_ligands'_movable_protons_are_on": {"ring N (like atom 1)": 1}, "free_energy_above_it_with_no_outer_waters_kJ_per_mol": {"ωB97M-V": -2.1, "PBE0-D3(BJ)": -4.9, "r²SCAN-D4": 4.9, "LC-ωPBE-D3(BJ)": -11.8}}], "B3LYP-D4_harmonic_wavenumbers_cm⁻¹": "9 22 24 26 35 45 55 59 61 71 79 94 112 115 120 124 160 176 197 206 236 306 324 380 390 393 397 434 447 461 533 630 637 687 703 706 883 908 979 991 1078 1120 1161 1230 1350 1440 1543 1567 1572 1572 1575 1576 1587 3288 3293 3536 3570 3728 3749 3752 3753 3806 3806 3827 3830 3830", "B3LYP-D4_atoms_Å": "Hg 0.000 0.000 0.000; C -0.072 -3.304 2.638; N 0.816 -2.569 3.363; C 0.999 -1.414 2.693; N 0.249 -1.454 1.610; N -0.428 -2.640 1.565; H -0.422 -4.294 2.923; H 1.652 -0.599 3.001; O 1.917 -0.722 -1.494; O 1.451 1.877 0.756; O -1.527 -1.911 -0.942; O -0.411 1.285 -1.850; O -2.059 1.236 0.795; H 1.260 -2.837 4.244; H 2.717 -0.802 -0.949; H 1.738 -1.626 -1.798; H 1.138 2.214 1.611; H 1.339 2.621 0.142; H -1.402 -2.462 -0.139; H -2.449 -1.611 -0.901; H -0.191 0.801 -2.665; H -1.359 1.494 -1.919; H -1.873 1.626 1.665; H -2.756 0.581 0.966", "forms_compared_with_outer_waters": {"about": "Each is from its own search, and as DFT left it. Their free energies are by ωB97M-V and the learned potential's vibrations, and are unsure by about 10 kJ/mol. ", "forms": [{"form": "[Hg(C₂H₃N₃)(H₂O)₅]²⁺", "spin": "singlet", "shape": "octahedral", "donors": {"ring N (like atom 1) of C₂H₃N₃": 1, "H₂O": 5}, "the_ligands'_movable_protons_are_on": {"ring N (like atom 3)": 1}, "free_energy_kJ_per_mol": 0}, {"form": "[Hg(C₂H₃N₃)(H₂O)₄]²⁺", "spin": "singlet", "shape": "square pyramidal", "donors": {"ring N (like atom 1) of C₂H₃N₃": 1, "H₂O": 4}, "the_ligands'_movable_protons_are_on": {"ring N (like atom 3)": 1}, "free_energy_kJ_per_mol": 6}]}, "its_clusters_with_outer_waters": [{"hydrogen_bonds_given_to_the_outer_waters": 10, "hydrogen_bonds_taken_from_them": 5, "ωB97M-V_charge_on_them_e": 0.43, "B3LYP-D4_bonds_to_the_centre_Å": {"ring N (like atom 1) of C₂H₃N₃": [2.184], "H₂O": [2.224, 2.512, 2.547, 2.574, 2.75]}, "ωB97M-V_chemical_potential_less_that_with_no_outer_waters_kJ_per_mol": -17.0}], "the_first_cluster's_B3LYP-D4_atoms_Å": "Hg 0.000 0.000 0.000; C -0.461 -3.106 2.877; N 0.895 -3.136 2.802; C 1.245 -2.177 1.923; N 0.144 -1.592 1.488; N -0.937 -2.174 2.084; H -1.055 -3.763 3.509; H 2.263 -1.937 1.614; O 2.080 -0.591 -1.346; O 1.440 1.383 1.525; O -1.302 -2.015 -1.345; O -0.400 1.343 -1.727; O -2.068 1.202 0.950; H 1.545 -3.775 3.323; H 2.754 -1.028 -0.771; H 1.763 -1.257 -1.995; H 1.206 2.337 1.463; H 2.389 1.345 1.261; H -1.314 -2.762 -0.728; H -2.239 -1.680 -1.367; H -0.102 0.965 -2.615; H -1.382 1.508 -1.789; H -1.856 1.873 1.649; H -2.622 0.495 1.356; O 0.751 4.059 1.208; H 1.383 4.716 1.535; H 0.856 4.039 0.223; O -3.814 -1.032 -1.171; H -3.689 -0.084 -1.386; H -3.814 -1.059 -0.188; O 3.259 1.863 -1.862; H 2.783 1.001 -1.828; H 2.555 2.541 -1.773; O -3.428 -1.071 1.601; H -4.050 -1.235 2.326; H -2.594 -1.565 1.825; O 0.366 0.423 -4.062; H 0.538 -0.534 -3.887; H 1.231 0.803 -4.280; O 4.076 1.334 0.666; H 3.901 1.647 -0.262; H 4.737 1.934 1.043; O -3.031 1.661 -1.483; H -3.506 2.481 -1.686; H -2.829 1.676 -0.510; O 1.079 3.625 -1.449; H 0.845 4.286 -2.118; H 0.457 2.870 -1.588; O 0.686 -2.119 -3.158; H -0.116 -2.205 -2.583; H 0.794 -2.961 -3.624; O 4.020 -1.385 0.427; H 4.212 -0.429 0.582; H 4.832 -1.753 0.048; O -1.428 3.199 2.665; H -1.072 2.894 3.513; H -0.655 3.576 2.184; O 2.555 -4.836 4.196; H 3.161 -4.379 4.801; H 3.132 -5.374 3.631"}, {"species": "[Hg(C₂H₃N₃)(OH)(H₂O)]⁺", "spin": "singlet", "coordination_number": 3, "shape": "T-shaped", "opposite_each_other": ["OH and ring N (like atom 3) of C₂H₃N₃"], "bonds_to_the_centre": [{"donor": "ring N (like atom 3) of C₂H₃N₃", "B3LYP-D4_lengths_Å": [2.066], "ωB97M-V_bond_orders": [0.36]}, {"donor": "OH", "B3LYP-D4_lengths_Å": [1.996], "ωB97M-V_bond_orders": [0.48]}, {"donor": "H₂O", "B3LYP-D4_lengths_Å": [2.719], "ωB97M-V_bond_orders": ["under 0.03"]}], "ωB97M-V_charges_e": {"Hg": 1.36, "C₂H₃N₃": 0.26, "H₂O": 0.02, "OH": -0.64}, "the_ligands'_movable_protons_are_on": {"ring N (like atom 1)": 1}, "most_positive_proton": {"on": "O", "ωB97M-V_charge_e": 0.421, "B3LYP-D4_bond_length_Å": 0.97}, "ωB97M-V_levels_eV": {"highest filled": -10.963, "lowest empty": 0.34}, "ωB97M-V_dipole_D": 9.95, "ωB97M-V_SMD_solvation_energy_kJ_per_mol": -320.7, "CCSD_T1_diagnostic": 0.0151, "B3LYP-D4_zero_point_energy_kJ_per_mol": 256.9, "symmetry_number": 1, "searched": {"relaxations by the learned potential": 176, "constitutions ranked by DFT": 32, "forms that DFT began to relax": 9}, "other_forms": [{"form": "[Hg(C₂H₃N₃)(OH)]⁺", "spin": "singlet", "shape": "linear", "donors": {"ring N (like atom 3) of C₂H₃N₃": 1, "OH": 1}, "the_ligands'_movable_protons_are_on": {"ring N (like atom 1)": 1}, "free_energy_above_it_with_no_outer_waters_kJ_per_mol": {"ωB97M-V": -4.7, "PBE0-D3(BJ)": -6.7, "r²SCAN-D4": -3.0, "LC-ωPBE-D3(BJ)": -7.8}}, {"form": "[Hg(C₂H₃N₃)(OH)]⁺", "spin": "singlet", "shape": "linear", "donors": {"ring N (like atom 1) of C₂H₃N₃": 1, "OH": 1}, "the_ligands'_movable_protons_are_on": {"ring N (like atom 3)": 1}, "free_energy_above_it_with_no_outer_waters_kJ_per_mol": {"ωB97M-V": -2.1, "PBE0-D3(BJ)": -3.7, "r²SCAN-D4": -1.0, "LC-ωPBE-D3(BJ)": -4.7}}], "B3LYP-D4_harmonic_wavenumbers_cm⁻¹": "18 66 85 97 100 121 139 194 228 255 272 309 564 646 661 712 901 914 940 978 1036 1078 1170 1198 1300 1330 1438 1537 1573 1581 3285 3296 3568 3762 3766 3841", "B3LYP-D4_atoms_Å": "Hg 0.000 0.000 0.000; C -2.138 -2.187 0.499; N -1.857 -0.898 0.121; C -3.042 -0.340 -0.157; N -3.969 -1.266 0.050; N -3.426 -2.434 0.462; H -1.380 -2.911 0.791; H -3.225 0.680 -0.491; O -1.152 2.121 -1.253; O 1.871 0.694 0.003; H -4.979 -1.166 -0.068; H -0.445 2.754 -1.456; H -1.464 1.820 -2.121; H 1.882 1.471 -0.581", "forms_compared_with_outer_waters": {"about": "Each is from its own search, and as DFT left it. Their free energies are by ωB97M-V and the learned potential's vibrations, and are unsure by about 10 kJ/mol. ", "forms": [{"form": "[Hg(C₂H₃N₃)(OH)(H₂O)₂]⁺", "spin": "singlet", "shape": "seesaw", "donors": {"ring N (like atom 3) of C₂H₃N₃": 1, "H₂O": 2, "OH": 1}, "the_ligands'_movable_protons_are_on": {"ring N (like atom 1)": 1}, "free_energy_kJ_per_mol": 0}, {"form": "[Hg(C₂H₃N₃)(OH)(H₂O)₃]⁺", "spin": "singlet", "shape": "trigonal bipyramidal", "donors": {"ring N (like atom 3) of C₂H₃N₃": 1, "H₂O": 3, "OH": 1}, "the_ligands'_movable_protons_are_on": {"ring N (like atom 1)": 1}, "free_energy_kJ_per_mol": 13}]}, "its_clusters_with_outer_waters": [{"its_form_in_this_cluster": {"form": "[Hg(C₂H₃N₃)(OH)(H₂O)₂]⁺", "spin": "singlet", "shape": "seesaw", "donors": {"ring N (like atom 3) of C₂H₃N₃": 1, "H₂O": 2, "OH": 1}, "the_ligands'_movable_protons_are_on": {"ring N (like atom 1)": 1}}, "hydrogen_bonds_given_to_the_outer_waters": 6, "hydrogen_bonds_taken_from_them": 3, "ωB97M-V_charge_on_them_e": 0.17, "B3LYP-D4_bonds_to_the_centre_Å": {"ring N (like atom 3) of C₂H₃N₃": [2.093], "OH": [2.02], "H₂O": [2.671, 2.693]}, "ωB97M-V_chemical_potential_less_that_with_no_outer_waters_kJ_per_mol": 1.3}], "the_first_cluster's_B3LYP-D4_atoms_Å": "Hg 0.000 0.000 0.000; C -0.747 1.699 -2.522; N 0.176 1.372 -1.571; C 1.273 2.079 -1.883; N 1.007 2.789 -2.970; N -0.260 2.563 -3.385; H -1.756 1.294 -2.558; H 2.217 2.076 -1.343; O 1.612 -1.474 -1.575; O -0.101 -1.084 1.701; O -1.900 -1.148 -1.487; H 1.640 3.463 -3.492; H 1.560 -2.386 -1.200; H 1.083 -1.503 -2.403; H 0.816 -1.056 2.074; H -2.048 -2.076 -1.181; H -1.400 -1.268 -2.322; O -0.471 -3.659 1.346; H -0.367 -2.673 1.522; H -0.557 -4.087 2.210; O 2.540 4.557 -4.320; H 1.958 4.944 -5.028; H 3.272 4.133 -4.794; O -0.019 -4.429 -2.628; H 0.690 -4.386 -1.950; H 0.113 -5.265 -3.101; O 0.797 5.590 -6.131; H 1.063 5.463 -7.054; H 0.002 5.012 -6.007; O 3.823 -2.851 0.842; H 4.643 -3.299 1.097; H 4.088 -2.141 0.210; O 4.062 -0.704 -0.884; H 3.197 -0.938 -1.315; H 4.707 -0.599 -1.599; O -0.194 -1.872 -3.619; H -0.157 -2.845 -3.460; H -0.130 -1.748 -4.578; O 3.232 1.177 0.945; H 3.954 1.748 1.247; H 3.630 0.606 0.246; O 1.610 -3.984 -0.405; H 0.912 -3.937 0.292; H 2.451 -3.742 0.046; O -1.349 3.982 -5.576; H -1.557 3.349 -6.280; H -1.005 3.433 -4.829; O -2.137 -3.828 -0.828; H -1.617 -3.846 0.009; H -1.499 -4.141 -1.505; O 2.526 -0.985 2.565; H 2.982 -1.702 2.074; H 2.797 -0.167 2.087"}], "run_times": ["a search by a learned potential (OrbMol-v2, with a cheap continuum), with single points and forces by B3LYP-D4 in C-PCM water in PySCF, 2 runs (23 to 24 atoms): 570 to 708 s each on 8 vCPUs (AMD EPYC, Intel Xeon).", "relaxation of the likeliest forms by B3LYP-D4 in C-PCM water, in PySCF, 4 runs (14 to 24 atoms): 115 to 1,588 s each on 8 vCPUs (AMD EPYC).", "a search by a learned potential (OrbMol-v2, with a cheap continuum), with single points by B3LYP-D4 in C-PCM water in PySCF (3 atoms): 18 s on 8 vCPUs (AMD EPYC).", "relaxation of the likeliest forms by B3LYP-D4 in C-PCM water, in PySCF (3 atoms): 17 s on 4 vCPUs (AMD EPYC).", "vibrations by B3LYP-D4 in C-PCM water, in PySCF, 3 runs (3 to 11 atoms): 5 to 433 s each on 4 vCPUs (AMD EPYC, Intel Xeon).", "def2-TZVPD single points in PySCF, in four functionals in SMD water, and in ωB97M-V also in C-PCM and a vacuum, 10 runs (3 to 24 atoms): 11 to 1,108 s each on 4 vCPUs (AMD EPYC, Intel Xeon).", "vibrations by B3LYP-D4 in C-PCM water, in PySCF, 5 runs (14 to 24 atoms): 129 to 741 s each on 16 vCPUs (AMD EPYC, Intel Xeon).", "a search of outer waters by a learned potential (OrbMol-v2, with a cheap continuum), 5 runs (47 to 60 atoms): 884 to 1,680 s each on 32 vCPUs (AMD EPYC).", "relaxation with outer waters by B3LYP-D4 in C-PCM water, in PySCF, 5 runs (47 to 60 atoms): 692 to 1,615 s each on 16 vCPUs (AMD EPYC, Intel Xeon).", "def2-TZVPD single points in PySCF, in three functionals in SMD water, 2 runs (57 to 60 atoms): 791 to 829 s each on 32 vCPUs (AMD EPYC).", "vibrations with outer waters by B3LYP-D4 in C-PCM water, in PySCF, 5 runs (53 to 60 atoms): 1,838 to 2,158 s each on 32 vCPUs (AMD EPYC).", "a search for forms with more bound waters by a learned potential (OrbMol-v2, with a cheap continuum), with single points by B3LYP-D4 in C-PCM water in PySCF (20 atoms): 67 s on 8 vCPUs (Intel Xeon).", "def2-TZVPD single points in PySCF, in three functionals in SMD water, 3 runs (47 to 53 atoms): 870 to 1,459 s each on 16 vCPUs (AMD EPYC, Intel Xeon)."]}